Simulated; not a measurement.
{"formula": "Ca4Ag", "space_group": "C2/c", "property": "magnetic moments under pressure", "method": {"name": "r²SCAN, from cells of slightly less and more volume with the shape and atoms relaxed, at 0 K", "program": "dft", "known_error": "In our tests of r²SCAN on three strongly magnetic metals, the net moment's fall with pressure was within 12% of the measured one in two of them, but three times too small in YFe₂, and in 29 crystals whose d ln m/d ln V was 1 or more, another meta-GGA found no magnetic order in half, and typically differed by a factor of two in the rest."}, "caution": "Some of these results are doubtful; see the notes after them.", "structure": {"cell": {"a": 16.457, "b": 7.374, "c": 6.571, "beta": 112.85}, "sites": [["Ca", "8f", 0.0782, 0.178, 0.0768], ["Ca", "8f", 0.1719, 0.3463, 0.6691], ["Ag", "4e", 0, 0.5002, 0.25]], "relaxed_in": "r²SCAN", "starting_structure": "a calculated one from the Alexandria database"}, "values": {"log_moment_slope_with_log_volume": null, "hydrostatic_bulk_modulus_GPa": null}, "ground_state": {"method": "r²SCAN", "program": "dft", "energy_above_hull_meV_per_atom": 42, "magnetic_order": "ferromagnetic", "kind_of_order_is_decided_in_this_method": false}, "notes_on_the_results": {"notes": ["Under pressure the cell's shape doesn't follow smoothly, so the numbers that follow may be far off, and don't count as results. With 2% less and more volume (steps of 0.02 in ln V), and the shape and atoms relaxed, in the same magnetic order, the pressure changes by +0.42 and −0.39 GPa, which is a bulk modulus of 20.4 GPa. Each 1% of volume changes a by 0.34%, b by 0.36% and c by 0.33%, and the angles too. The integral of the spin density's size, which is 0.10 μB per atom, changes by +2.64% when squeezed and by −1.96% when stretched, so d ln m/d ln V is −1.15. The net moment changes by +0.023 and −0.023 μB per formula unit.", "Its elastic constants didn't settle whether the structure is mechanically stable, and these results are for it with its symmetry kept.", "The remaining notes are on the crystal's structure and ground state.", "The magnetic order is undecided, since the lowest states are too close to rank with confidence. DFT often gives a metal weak moments that the real one lacks, so this one's may not be real."]}, "run_times": {"this_property": ["r²SCAN relaxation in a fixed cell, 9 runs (10 atoms, 240 k-points, spin-polarised): from 89 s (2 steps) to 2.4 min (3 steps) on 16 vCPUs (AMD EPYC), summing to 17 min."]}}